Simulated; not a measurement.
{"material": "TiAl(101) on Zr-ended CaZrO₃(010) (orthorhombic perovskite structure)", "family": "metal films on oxides and halides", "design": {"metal": "TiAl(101)", "substrate": "CaZrO3(010):Zr"}, "interface": "TiAl(101) on Zr-ended CaZrO₃(010) (orthorhombic perovskite structure)", "metal_structure": "L1₀", "model": "A clean film on a clean face, at 0 K. It is strained to a common cell with at least six of its atoms to a layer, and never to a smaller one or a multiple of that, even where the two lattices match, so it usually meets the face at many different sites. The work of adhesion is the work to part them, or twice the metal's surface energy if that is less. The contact angle follows from it by the Young–Dupré equation.", "method": "r²SCAN+rVV10 with PAW at 450 eV, in the DFT code. The learned potential PET-MAD searched for the face's reconstruction and the film's placing, and DFT relaxed the lowest that it found, with the ceramic's lower half held and the film's outer layers rigid. There is no dipole correction. Each material's crystal and surface energy, and an insulator's band edges, were calculated once beforehand, and aren't among this design's timed runs.", "check_against_measurements": {"summary": "The work of adhesion was compared with published wetting, mostly read at second hand (Harding 1970, Ogino 1973, Li 1992, Gladkikh 2015, and others). Nearly all is of liquid drops, whose works were divided by 0.78, the median ratio of the liquids' measured tensions to the calculated surface energies. On 46 pairs, changes were 0.73 J/m² off, against 0.84 for predicting none, but changes of substrate alone were no better than predicting none, and Fe, Co and Ni on silica came out about 1 J/m² too low. So the least change is supported only for a change of metal. A single contact angle, fitted to all pairs, does better, at 0.60. Pairs that reacted in the laboratory were left out, though some are allowed here, such as Ti on MgO. The angle was not scored, and the height and the barrier are unchecked. Three pairs that were found later, on Y₂O₃ and BaTiO₃, were missed by 0.4 to 0.6 J/m², and leave those figures nearly as they are. Only 16 of the listed crystals were compared, so the rest are unchecked, as are films of Sb, Bi and compounds.", "properties": {"work of adhesion": {"bar": "missed, with an error in a change of 0.73 J/m² where at most 0.45 was allowed, and 73% of signs right where 80% were needed", "least_change_taken_as_resolved": "0.8 J/m²"}}, "failed": {"a work of adhesion's change between two substrates": "an error in a change of 0.68 J/m², against a bar of 0.45 and 0.60 for predicting no change"}}, "warnings": ["This face's ending names its highest atoms, or an ionic crystal's highest cation, which needn't make up its whole outer plane.", "The film is perfectly ordered, and none of its elements is let gather at a face. Its contact angle is only formal."], "caution": "Some of these results are doubtful; see the notes after them.", "work_of_adhesion_J_per_m2": 1.72, "work_to_part_J_per_m2": 1.72, "work_to_part_before_sides_relax_J_per_m2": 3.85, "work_to_part_by_PET_MAD_J_per_m2": 1.42, "given_back_as_sides_relax_J_per_m2": {"film": 0.82, "ceramic": 1.31}, "contact_angle_degrees": 99, "metal_surface_energy_J_per_m2": 2.05, "ceramic_surface_energy_mean_of_both_faces_J_per_m2": 1.48, "first_layer_above_highest_ceramic_atom_angstrom": 1.05, "first_layer_to_nearest_ceramic_atom": {"Al–Ca": {"least_angstrom": 4.31, "mean_angstrom": 5.03, "film_atoms": 7, "film_atoms_near_the_least": 1, "near_means_within_angstrom": 0.35}, "Al–O": {"least_angstrom": 1.86, "mean_angstrom": 2.93, "film_atoms": 7, "film_atoms_near_the_least": 2, "near_means_within_angstrom": 0.35}, "Al–Zr": {"least_angstrom": 2.88, "mean_angstrom": 3.04, "film_atoms": 7, "film_atoms_near_the_least": 7, "near_means_within_angstrom": 0.35}, "Ti–Ca": {"least_angstrom": 3.64, "mean_angstrom": 4.6, "film_atoms": 7, "film_atoms_near_the_least": 1, "near_means_within_angstrom": 0.35}, "Ti–O": {"least_angstrom": 1.96, "mean_angstrom": 2.29, "film_atoms": 7, "film_atoms_near_the_least": 6, "near_means_within_angstrom": 0.35}, "Ti–Zr": {"least_angstrom": 3.0, "mean_angstrom": 3.08, "film_atoms": 7, "film_atoms_near_the_least": 7, "near_means_within_angstrom": 0.35}}, "in_the_top_angstrom_of_a_cell_of_the_bare_face": "4 O and 2 Zr", "area_angstrom2": 96.1, "film_principal_strains": [0.0465, -0.0524], "angle_as_laid_between_film_shortest_in_plane_bond_and_face_shortest_repeat_degrees": 57.2, "k_mesh": [5, 2, 1], "electron_barrier_with_HSE06_edges_eV": 1.58, "ceramic_HSE06_gap_on_its_mesh_eV": 5.66, "barrier_range_over_the_middle_atoms_eV": 0.24, "barrier_definition": "The bulk's HSE06 conduction edge, lined up on the electrostatic potential at the slab's middle atoms, less the slab's r²SCAN+rVV10 Fermi level. The range is the span of those atoms' line-ups. That span is between single sites of a thin, relaxed slab, and isn't the mean's error. In 173 test designs the innermost atoms alone moved the mean by at most about 0.25 eV.", "bulk_HSE06_and_r2SCAN_edges_seconds_on_16_CPUs": 69, "crystals": ["CaZrO₃ is indexed in Pnma, with a = 5.755 Å, b = 7.991 Å, c = 5.565 Å, as DFT relaxed it. It started from the Crystallography Open Database's entry 1532747, which PET-MAD relaxed first.", "TiAl is indexed in P4/mmm, with a = 2.806 Å, c = 4.057 Å, as DFT relaxed it. It started from the Materials Project's entry mp-1953, which PET-MAD relaxed first."], "structure_relaxed_by_PET_MAD": {"cell_angstrom": [[5.565, 0.0, 0.0], [0.0, 17.266, 0.0], [0.0, 0.0, 34.551]], "elements": ["Ca", "Ca", "Ca", "Ca", "Ca", "Ca", "O", "O", "O", "O", "O", "O", "O", "O", "O", "O", "O", "O", "Zr", "Zr", "Zr", "Zr", "Zr", "Zr", "O", "O", "O", "O", "O", "O", "Ca", "Ca", "Ca", "Ca", "Ca", "Ca", "O", "O", "O", "O", "O", "O", "O", "O", "O", "O", "O", "O", "Zr", "Zr", "Zr", "Zr", "Zr", "Zr", "O", "O", "O", "O", "O", "O", "Ca", "Ca", "Ca", "Ca", "Ca", "Ca", "O", "O", "O", "O", "O", "O", "O", "O", "O", "O", "O", "O", "Zr", "Zr", "Zr", "Zr", "Zr", "Zr", "O", "O", "O", "O", "O", "O", "Ca", "Ca", "Ca", "Ca", "Ca", "Ca", "O", "O", "O", "O", "O", "O", "O", "O", "O", "O", "O", "O", "Zr", "Zr", "Zr", "Zr", "Zr", "Zr", "O", "O", "O", "O", "O", "O", "Ti", "Ti", "Ti", "Ti", "Ti", "Ti", "Ti", "Al", "Al", "Al", "Al", "Al", "Al", "Al", "Ti", "Ti", "Ti", "Ti", "Ti", "Ti", "Ti", "Al", "Al", "Al", "Al", "Al", "Al", "Al", "Ti", "Ti", "Ti", "Ti", "Ti", "Ti", "Ti", "Al", "Al", "Al", "Al", "Al", "Al", "Al", "Ti", "Ti", "Ti", "Ti", "Ti", "Ti", "Ti", "Al", "Al", "Al", "Al", "Al", "Al", "Al"], "positions_angstrom": [[2.917, 0.357, 5.663], [2.917, 6.112, 5.663], [2.917, 11.867, 5.663], [5.43, 3.235, 5.663], [5.43, 8.99, 5.663], [5.43, 14.745, 5.663], [3.323, 2.582, 5.5], [3.323, 8.337, 5.5], [3.323, 14.093, 5.5], [5.023, 5.46, 5.5], [5.023, 11.215, 5.5], [5.023, 16.97, 5.5], [1.742, 4.65, 7.01], [1.742, 10.406, 7.01], [1.742, 16.161, 7.01], [1.04, 1.773, 7.01], [1.04, 7.528, 7.01], [1.04, 13.284, 7.01], [2.763, 2.894, 7.43], [2.763, 8.65, 7.43], [2.763, 14.405, 7.43], [0.019, 0.017, 7.43], [0.019, 5.772, 7.43], [0.019, 11.528, 7.43], [3.821, 1.076, 7.862], [3.821, 6.832, 7.862], [3.821, 12.587, 7.862], [4.525, 3.954, 7.862], [4.525, 9.709, 7.862], [4.525, 15.465, 7.862], [2.85, 5.451, 9.476], [2.85, 11.206, 9.476], [2.85, 16.962, 9.476], [5.496, 2.574, 9.476], [5.496, 8.329, 9.476], [5.496, 14.084, 9.476], [2.183, 3.121, 9.471], [2.183, 8.876, 9.471], [2.183, 14.632, 9.471], [0.599, 0.243, 9.471], [0.599, 5.999, 9.471], [0.599, 11.754, 9.471], [4.468, 4.028, 11.0], [4.468, 9.783, 11.0], [4.468, 15.539, 11.0], [3.879, 1.15, 11.0], [3.879, 6.906, 11.0], [3.879, 12.661, 11.0], [0.003, 17.264, 11.458], [0.003, 5.753, 11.458], [0.003, 11.509, 11.458], [2.779, 2.876, 11.458], [2.779, 8.631, 11.458], [2.779, 14.386, 11.458], [1.096, 1.729, 11.929], [1.096, 7.484, 11.929], [1.096, 13.24, 11.929], [1.687, 4.607, 11.929], [1.687, 10.362, 11.929], [1.687, 16.117, 11.929], [2.72, 0.284, 13.433], [2.724, 6.053, 13.454], [2.7, 11.801, 13.474], [0.07, 3.188, 13.448], [0.066, 8.91, 13.441], [0.058, 14.674, 13.441], [3.386, 2.626, 13.475], [3.368, 8.41, 13.513], [3.367, 14.134, 13.489], [4.986, 5.541, 13.492], [4.962, 11.239, 13.501], [4.965, 17.013, 13.484], [1.715, 4.631, 15.068], [1.7, 10.401, 15.132], [1.693, 16.136, 15.002], [1.068, 1.767, 15.054], [1.084, 7.527, 15.049], [1.044, 13.26, 15.074], [2.805, 2.871, 15.437], [2.786, 8.631, 15.508], [2.758, 14.399, 15.476], [5.563, -0.022, 15.462], [5.584, 5.78, 15.49], [5.513, 11.508, 15.482], [3.893, 1.16, 15.914], [3.894, 6.927, 15.953], [3.837, 12.662, 15.925], [4.472, 4.048, 15.877], [4.439, 9.804, 16.031], [4.452, 15.554, 15.946], [2.876, 5.462, 17.447], [2.725, 11.2, 17.413], [2.854, 16.995, 17.49], [5.546, 2.549, 17.279], [5.491, 8.329, 17.523], [5.468, 14.082, 17.433], [2.215, 3.029, 17.505], [2.204, 8.875, 17.594], [2.138, 14.668, 17.481], [0.642, 0.262, 17.491], [0.669, 6.055, 17.505], [0.515, 11.759, 17.541], [4.544, 4.117, 18.719], [4.55, 9.688, 19.264], [4.398, 15.598, 18.902], [4.152, 1.282, 18.861], [3.946, 6.932, 18.911], [3.736, 12.71, 18.875], [-0.048, 17.085, 19.45], [0.041, 5.66, 19.493], [-0.2, 11.613, 19.488], [3.068, 2.92, 19.363], [2.83, 8.464, 19.568], [2.718, 14.392, 19.48], [1.872, 2.102, 20.904], [0.944, 7.577, 20.058], [0.824, 13.52, 19.816], [1.847, 4.613, 19.785], [1.575, 10.45, 20.013], [1.866, 16.384, 19.752], [7.533, 4.278, 21.796], [8.822, 1.548, 22.244], [6.61, 6.85, 22.09], [7.529, 11.294, 21.743], [11.174, 9.127, 21.128], [6.162, 13.725, 21.766], [4.631, 16.221, 22.315], [6.021, 1.474, 22.058], [7.396, 16.257, 21.767], [10.321, 4.11, 22.107], [8.533, 8.994, 22.406], [9.379, 6.632, 22.061], [4.818, 11.376, 22.334], [8.94, 13.732, 22.23], [11.158, 2.857, 24.431], [7.232, 17.693, 24.37], [9.458, 5.378, 24.482], [6.41, 10.236, 24.284], [7.838, 7.745, 24.57], [10.362, 12.858, 24.486], [8.784, 15.288, 24.472], [8.349, 2.953, 24.448], [10.008, 17.74, 24.502], [6.678, 5.3, 24.375], [9.147, 10.384, 24.489], [10.605, 7.868, 24.206], [7.556, 12.772, 24.338], [6.045, 15.245, 24.405], [6.925, 3.752, 26.743], [8.514, 18.552, 26.743], [10.899, 6.219, 26.743], [7.72, 11.152, 26.743], [9.31, 8.686, 26.743], [6.13, 13.619, 26.743], [10.104, 16.085, 26.743], [9.707, 3.752, 26.743], [11.297, 18.552, 26.743], [8.117, 6.219, 26.743], [10.502, 11.152, 26.743], [6.527, 8.685, 26.743], [8.912, 13.618, 26.743], [7.322, 16.085, 26.743], [8.211, 4.551, 29.051], [9.801, 2.084, 29.051], [6.621, 7.017, 29.051], [9.006, 11.95, 29.051], [10.596, 9.484, 29.051], [7.416, 14.417, 29.051], [11.391, 16.883, 29.051], [7.018, 2.084, 29.051], [8.608, 16.883, 29.051], [10.993, 4.551, 29.051], [7.813, 9.484, 29.051], [9.403, 7.017, 29.051], [6.224, 11.95, 29.051], [10.198, 14.417, 29.051]]}, "structure_relaxed_by_DFT": {"cell_angstrom": [[5.565, 0.0, 0.0], [0.0, 17.266, 0.0], [0.0, 0.0, 34.551]], "elements": ["Ca", "Ca", "Ca", "Ca", "Ca", "Ca", "O", "O", "O", "O", "O", "O", "O", "O", "O", "O", "O", "O", "Zr", "Zr", "Zr", "Zr", "Zr", "Zr", "O", "O", "O", "O", "O", "O", "Ca", "Ca", "Ca", "Ca", "Ca", "Ca", "O", "O", "O", "O", "O", "O", "O", "O", "O", "O", "O", "O", "Zr", "Zr", "Zr", "Zr", "Zr", "Zr", "O", "O", "O", "O", "O", "O", "Ca", "Ca", "Ca", "Ca", "Ca", "Ca", "O", "O", "O", "O", "O", "O", "O", "O", "O", "O", "O", "O", "Zr", "Zr", "Zr", "Zr", "Zr", "Zr", "O", "O", "O", "O", "O", "O", "Ca", "Ca", "Ca", "Ca", "Ca", "Ca", "O", "O", "O", "O", "O", "O", "O", "O", "O", "O", "O", "O", "Zr", "Zr", "Zr", "Zr", "Zr", "Zr", "O", "O", "O", "O", "O", "O", "Ti", "Ti", "Ti", "Ti", "Ti", "Ti", "Ti", "Al", "Al", "Al", "Al", "Al", "Al", "Al", "Ti", "Ti", "Ti", "Ti", "Ti", "Ti", "Ti", "Al", "Al", "Al", "Al", "Al", "Al", "Al", "Ti", "Ti", "Ti", "Ti", "Ti", "Ti", "Ti", "Al", "Al", "Al", "Al", "Al", "Al", "Al", "Ti", "Ti", "Ti", "Ti", "Ti", "Ti", "Ti", "Al", "Al", "Al", "Al", "Al", "Al", "Al"], "positions_angstrom": [[2.917, 0.357, 5.663], [2.917, 6.112, 5.663], [2.917, 11.867, 5.663], [5.43, 3.235, 5.663], [5.43, 8.99, 5.663], [5.43, 14.745, 5.663], [3.323, 2.582, 5.5], [3.323, 8.337, 5.5], [3.323, 14.093, 5.5], [5.023, 5.46, 5.5], [5.023, 11.215, 5.5], [5.023, 16.97, 5.5], [1.742, 4.65, 7.01], [1.742, 10.406, 7.01], [1.742, 16.161, 7.01], [1.04, 1.773, 7.01], [1.04, 7.528, 7.01], [1.04, 13.284, 7.01], [2.763, 2.894, 7.43], [2.763, 8.65, 7.43], [2.763, 14.405, 7.43], [0.019, 0.017, 7.43], [0.019, 5.772, 7.43], [0.019, 11.528, 7.43], [3.821, 1.076, 7.862], [3.821, 6.832, 7.862], [3.821, 12.587, 7.862], [4.525, 3.954, 7.862], [4.525, 9.709, 7.862], [4.525, 15.465, 7.862], [2.85, 5.451, 9.476], [2.85, 11.206, 9.476], [2.85, 16.962, 9.476], [5.496, 2.574, 9.476], [5.496, 8.329, 9.476], [5.496, 14.084, 9.476], [2.183, 3.121, 9.471], [2.183, 8.876, 9.471], [2.183, 14.632, 9.471], [0.599, 0.243, 9.471], [0.599, 5.999, 9.471], [0.599, 11.754, 9.471], [4.468, 4.028, 11.0], [4.468, 9.783, 11.0], [4.468, 15.539, 11.0], [3.879, 1.15, 11.0], [3.879, 6.906, 11.0], [3.879, 12.661, 11.0], [0.003, 17.264, 11.458], [0.003, 5.753, 11.458], [0.003, 11.509, 11.458], [2.779, 2.876, 11.458], [2.779, 8.631, 11.458], [2.779, 14.386, 11.458], [1.096, 1.729, 11.929], [1.096, 7.484, 11.929], [1.096, 13.24, 11.929], [1.687, 4.607, 11.929], [1.687, 10.362, 11.929], [1.687, 16.117, 11.929], [2.71, 0.283, 13.447], [2.716, 6.063, 13.476], [2.692, 11.801, 13.483], [0.066, 3.19, 13.464], [0.066, 8.913, 13.451], [0.049, 14.678, 13.458], [3.378, 2.62, 13.461], [3.364, 8.413, 13.486], [3.36, 14.136, 13.463], [4.98, 5.532, 13.467], [4.953, 11.242, 13.472], [4.963, 17.027, 13.465], [1.695, 4.608, 15.043], [1.679, 10.371, 15.077], [1.684, 16.127, 14.985], [1.062, 1.744, 15.041], [1.082, 7.496, 15.012], [1.04, 13.241, 15.038], [2.789, 2.863, 15.422], [2.77, 8.618, 15.495], [2.75, 14.384, 15.455], [5.554, -0.038, 15.456], [5.568, 5.771, 15.475], [5.509, 11.488, 15.46], [3.873, 1.136, 15.896], [3.856, 6.88, 15.876], [3.812, 12.626, 15.876], [4.469, 4.012, 15.831], [4.445, 9.767, 15.98], [4.469, 15.506, 15.853], [2.842, 5.464, 17.412], [2.727, 11.166, 17.409], [2.82, 16.997, 17.475], [5.517, 2.524, 17.267], [5.486, 8.331, 17.525], [5.471, 14.051, 17.376], [2.183, 3.024, 17.485], [2.198, 8.856, 17.549], [2.112, 14.662, 17.432], [0.6, 0.245, 17.496], [0.642, 6.043, 17.475], [0.522, 11.729, 17.49], [4.514, 4.121, 18.658], [4.506, 9.701, 19.203], [4.361, 15.582, 18.713], [4.131, 1.282, 18.891], [3.926, 6.939, 18.816], [3.745, 12.706, 18.801], [-0.116, 17.019, 19.44], [-0.013, 5.671, 19.465], [-0.2, 11.625, 19.45], [3.038, 2.939, 19.326], [2.819, 8.453, 19.554], [2.74, 14.384, 19.418], [1.91, 2.154, 20.912], [0.918, 7.579, 19.963], [0.834, 13.507, 19.752], [1.817, 4.641, 19.778], [1.559, 10.444, 19.936], [1.873, 16.397, 19.718], [7.6, 4.32, 21.813], [8.949, 1.564, 22.188], [6.62, 6.878, 22.017], [7.537, 11.333, 21.629], [11.132, 9.117, 21.081], [6.2, 13.78, 21.711], [4.778, 16.286, 22.349], [6.127, 1.529, 22.024], [7.544, 16.304, 21.643], [10.383, 4.16, 22.104], [8.388, 9.042, 22.368], [9.379, 6.703, 22.047], [4.828, 11.401, 22.288], [8.988, 13.778, 22.178], [11.143, 2.884, 24.402], [7.23, 17.691, 24.306], [9.473, 5.373, 24.443], [6.429, 10.221, 24.217], [7.901, 7.734, 24.542], [10.377, 12.872, 24.461], [8.784, 15.302, 24.459], [8.328, 2.949, 24.389], [9.992, 17.754, 24.498], [6.694, 5.318, 24.352], [9.162, 10.359, 24.44], [10.67, 7.843, 24.213], [7.573, 12.774, 24.276], [6.068, 15.235, 24.402], [6.969, 3.762, 26.693], [8.559, 18.562, 26.693], [10.944, 6.229, 26.693], [7.764, 11.162, 26.693], [9.354, 8.696, 26.693], [6.174, 13.629, 26.693], [10.149, 16.095, 26.693], [9.751, 3.762, 26.693], [11.341, 18.562, 26.693], [8.162, 6.229, 26.693], [10.546, 11.162, 26.693], [6.572, 8.696, 26.693], [8.956, 13.629, 26.693], [7.366, 16.095, 26.693], [8.255, 4.561, 29.001], [9.845, 2.094, 29.001], [6.665, 7.027, 29.001], [9.05, 11.96, 29.001], [10.64, 9.494, 29.001], [7.46, 14.427, 29.001], [11.435, 16.894, 29.001], [7.063, 2.094, 29.001], [8.653, 16.893, 29.001], [11.038, 4.561, 29.001], [7.858, 9.494, 29.001], [9.448, 7.027, 29.001], [6.268, 11.96, 29.001], [10.243, 14.427, 29.001]]}, "notes_on_the_results": {"warnings": ["The first layer's atoms have moved sideways against one another by 0.7 Å in rms, so that layer has turned or rearranged under the rest of the film, and the results are for that structure. In PET-MAD this placing takes 1.42 J/m² to part, against a median of 1.39 for all 16.", "The ceramic's top, from which the height is taken, is at its highest O, and 1.03 Å above the bare face's. Of the atoms in its outer 1 Å, 4 of 12 O have risen by 0.11 to 1.03 Å, 1 of 6 Zr has risen by 0.19 Å and 5 of 12 O have sunk by 0.12 to 0.37 Å. The rest have kept their heights within 0.1 Å."]}, "run_times": ["search of a film's placings with PET-MAD (176 atoms): 238 s on 16 vCPUs (AMD EPYC).", "r²SCAN+rVV10 relaxation of a slab, 6 runs (56 to 176 atoms): 87 to 3,328 s each on 16 vCPUs (AMD EPYC, Intel Xeon).", "r²SCAN+rVV10 levels of a slab (176 atoms): 202 s on 16 vCPUs (Intel Xeon)."]}